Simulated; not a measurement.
{"material": "amorphous Be₀.₉Si₀.₁O₁.₁ on Si", "family": "amorphous insulators on silicon, germanium and other cubic channels", "design": {"channel": "Si", "host": "Be", "guest": "Si", "share": 0.1, "nitrogen": 0}, "what": "one periodic stack of amorphous Be₀.₉Si₀.₁O₁.₁ and Si(001), with two interfaces", "formula": "Be68O100Si96", "method": "A stack is periodic, with two abrupt interfaces on Si(001), and has no native oxide, interlayer, hydrogen or fixed charge. The insulator has just enough extra anions to take the electrons of the faces' cut bonds. The insulator was melted and quenched between the faces by the learned potential PET-MAD, with every mass set to 25 u, under restraints that keep the channel whole, its back bonds free of anions, the anions apart and the film unpolarised. Then r²SCAN relaxed it for up to about eight steps at one k-point, with the channel's inner planes held, and lined up the two sides by the potentials at their atoms. The insulator's edges are medians over 6 cells of the glass alone, which PET-MAD quenched and r²SCAN relaxed. They are from PBE0 with 1/ε∞ of exact exchange, in one snapshot of PET-MAD's zero-point and 300 K vibrations. The channel's edges are HSE06's at r²SCAN's lattice, with the valence edge raised as spin–orbit coupling raises r²SCAN's. The code is our DFT code, but for the channel's lattice and spin–orbit shift and the glass's ε∞, which are VASP's.", "check_against_measurements": {"summary": "This method failed its check, against internal photoemission from one group on 12 channels and photoemission from seven groups on silicon. Between channels, a change in the insulator's conduction edge over the channel's valence edge was 0.68 eV off (root mean square), where 0.5 was allowed and predicting no change gives 0.70. A change of insulator was 0.69 eV off for electrons, against 0.64, and 0.87 for holes, against 0.92. Without silica, both were about twice as far off as predicting no change. Against internal photoemission, the conduction edges of insulators other than silica lay 0.5 eV too low on silicon, on average, and 0.5 eV too high on germanium. Barriers for holes were 0.7 eV too high on average, and Al₂O₃'s and HfO₂'s on silicon 0.9 to 2.3 eV too high. Nine of the alloy channels weren't compared, SiGe among them. The channel's gap, which the barrier for electrons subtracts, is unchecked, as are the density, the permittivity and the bonds.", "properties": {}}, "caveats": ["The potential feels no long-range field, and it sets where the ions near the interface end up, and so the interface's dipole. Melting eight pairs again in r²SCAN moved their mean barriers by up to 0.7 eV, and the standard errors leave that out.", "A stack has a gap if r²SCAN gives it over 0.3 eV at its one k-point. The others are averaged in, and the mean is unsound if they are the majority.", "By our own rule, a cell is partly crystallised if its cations' strongest Bragg peak is over half a perfect crystal's. Glassy ones have 0.15 to 0.4 of it, and some lie between.", "The hybrid's gaps of these glasses can miss those of real films by about 2 eV either way. Silica's is 9.9 eV against a measured 8.9 (Afanas'ev and Stesmans, 2000)."], "this_stack": {"electron_barrier_ev": 2.87, "hole_barrier_ev": 4.496, "r2scan_gap_at_one_k_point_ev": 1.095}, "mean_of_all_stacks": {"electron_barrier_ev": 2.328, "hole_barrier_ev": 5.038, "percent_with_a_gap": 100.0}, "partly_crystallised": false, "strongest_bragg_peak_of_the_cations": 0.28, "mean_atom_of_the_channel_faces": {"bonds_to_insulator_anions": 2.125, "bonds_to_insulator_cations": 0.125, "bonds_along_the_face": 0.0, "share_with_under_four_bonds": 0.0}, "largest_force_left_ev_angstrom": 0.091, "quench_ps": 14.1, "structure_from_learned_potential": {"lattice_angstrom": [[10.88, 0.0, 0.0], [0.0, 10.88, 0.0], [0.0, 0.0, 30.515]], "sites_fractional": [["Si", 0.0215, 0.0243, 0.4454], ["Si", 0.219, 0.2359, 0.4419], ["Si", 0.985, 0.4792, 0.4444], ["Si", 0.2743, 0.7843, 0.4518], ["Si", 0.4846, 0.9872, 0.4444], ["Si", 0.7767, 0.273, 0.4414], ["Si", 0.5105, 0.5246, 0.4538], ["Si", 0.7204, 0.7314, 0.4513], ["Si", 0.1156, 0.3728, 0.396], ["Si", 0.3731, 0.1294, 0.4022], ["Si", 0.1288, 0.878, 0.4036], ["Si", 0.3728, 0.63, 0.4063], ["Si", 0.6205, 0.3835, 0.4053], ["Si", 0.8802, 0.1268, 0.3987], ["Si", 0.6232, 0.8712, 0.4018], ["Si", 0.8694, 0.6279, 0.4058], ["Si", 0.9975, 0.2481, 0.3526], ["Si", 0.2508, 0.0011, 0.3569], ["Si", 0.0001, 0.7499, 0.3597], ["Si", 0.2514, 0.5036, 0.3584], ["Si", 0.5018, 0.2533, 0.3586], ["Si", 0.7489, 0.9985, 0.3575], ["Si", 0.4969, 0.7479, 0.3574], ["Si", 0.7497, 0.5021, 0.3584], ["Si", 0.125, 0.125, 0.312], ["Si", 0.375, 0.375, 0.312], ["Si", 0.125, 0.625, 0.312], ["Si", 0.375, 0.875, 0.312], ["Si", 0.625, 0.125, 0.312], ["Si", 0.875, 0.375, 0.312], ["Si", 0.625, 0.625, 0.312], ["Si", 0.875, 0.875, 0.312], ["Si", 0.0, 0.0, 0.2674], ["Si", 0.25, 0.25, 0.2674], ["Si", 0.0, 0.5, 0.2674], ["Si", 0.25, 0.75, 0.2674], ["Si", 0.5, 0.0, 0.2674], ["Si", 0.75, 0.25, 0.2674], ["Si", 0.5, 0.5, 0.2674], ["Si", 0.75, 0.75, 0.2674], ["Si", 0.125, 0.375, 0.2228], ["Si", 0.375, 0.125, 0.2228], ["Si", 0.125, 0.875, 0.2228], ["Si", 0.375, 0.625, 0.2228], ["Si", 0.625, 0.375, 0.2228], ["Si", 0.875, 0.125, 0.2228], ["Si", 0.625, 0.875, 0.2228], ["Si", 0.875, 0.625, 0.2228], ["Si", 0.0, 0.25, 0.1783], ["Si", 0.25, 0.0, 0.1783], ["Si", 0.0, 0.75, 0.1783], ["Si", 0.25, 0.5, 0.1783], ["Si", 0.5, 0.25, 0.1783], ["Si", 0.75, 0.0, 0.1783], ["Si", 0.5, 0.75, 0.1783], ["Si", 0.75, 0.5, 0.1783], ["Si", 0.125, 0.125, 0.1337], ["Si", 0.375, 0.375, 0.1337], ["Si", 0.125, 0.625, 0.1337], ["Si", 0.375, 0.875, 0.1337], ["Si", 0.625, 0.125, 0.1337], ["Si", 0.875, 0.375, 0.1337], ["Si", 0.625, 0.625, 0.1337], ["Si", 0.875, 0.875, 0.1337], ["Si", 0.0068, 0.9944, 0.0893], ["Si", 0.2526, 0.2502, 0.0887], ["Si", 0.0063, 0.4974, 0.0905], ["Si", 0.2594, 0.7429, 0.0888], ["Si", 0.4923, 0.0058, 0.0856], ["Si", 0.749, 0.2469, 0.0886], ["Si", 0.5061, 0.4913, 0.0908], ["Si", 0.7471, 0.7512, 0.0893], ["Si", 0.1397, 0.3847, 0.0445], ["Si", 0.3674, 0.1364, 0.0385], ["Si", 0.1385, 0.8696, 0.0453], ["Si", 0.3833, 0.6094, 0.0458], ["Si", 0.6224, 0.3695, 0.0434], ["Si", 0.8721, 0.1132, 0.0463], ["Si", 0.6167, 0.8726, 0.043], ["Si", 0.8783, 0.6201, 0.0491], ["Si", 0.9864, 0.2669, 0.0141], ["Si", 0.2338, 0.9995, 0.9925], ["Si", 0.9966, 0.7528, 0.0075], ["Si", 0.2838, 0.4847, 0.9924], ["Si", 0.4914, 0.2753, 0.9878], ["Si", 0.7788, 0.9563, 0.0016], ["Si", 0.5244, 0.7104, 0.0022], ["Si", 0.7534, 0.5032, 0.0037], ["O", 0.755, 0.0131, 0.5365], ["Be", 0.3885, 0.6723, 0.6156], ["Be", 0.1106, 0.3932, 0.8371], ["Be", 0.6497, 0.3487, 0.5687], ["O", 0.3091, 0.6848, 0.815], ["O", 0.7695, 0.243, 0.8367], ["O", 0.5411, 0.3026, 0.7614], ["Be", 0.2604, 0.0687, 0.6125], ["O", 0.4221, 0.5551, 0.8812], ["O", 0.4325, 0.498, 0.7902], ["Be", 0.4257, 0.3318, 0.7322], ["Be", 0.9356, 0.2992, 0.6741], ["O", 0.7309, 0.8468, 0.6093], ["Be", 0.222, 0.5281, 0.5872], ["O", 0.5553, 0.0575, 0.4848], ["O", 0.5486, 0.8105, 0.6711], ["O", 0.5368, 0.7742, 0.8236], ["O", 0.9969, 0.4664, 0.8314], ["Be", 0.659, 0.9725, 0.9067], ["O", 0.5539, 0.9687, 0.5708], ["Be", 0.0917, 0.2244, 0.6312], ["Be", 0.3989, 0.7823, 0.8376], ["O", 0.9626, 0.8908, 0.9121], ["O", 0.689, 0.4714, 0.7984], ["O", 0.5675, 0.9133, 0.7482], ["O", 0.6182, 0.6267, 0.4666], ["Be", 0.8537, 0.5344, 0.6625], ["O", 0.5957, 0.2076, 0.5546], ["Be", 0.1039, 0.5854, 0.9317], ["O", 0.0663, 0.6695, 0.7913], ["Be", 0.691, 0.9361, 0.5737], ["O", 0.8085, 0.3594, 0.5561], ["Be", 0.3272, 0.4094, 0.5132], ["Be", 0.631, 0.8812, 0.7025], ["O", 0.6207, 0.1173, 0.6337], ["Be", 0.2755, 0.1673, 0.7488], ["Si", 0.9896, 0.6122, 0.834], ["Be", 0.4235, 0.7725, 0.698], ["Be", 0.2742, 0.9004, 0.8759], ["Be", 0.1195, 0.6166, 0.7437], ["O", 0.9528, 0.9715, 0.4872], ["Be", 0.197, 0.6433, 0.6666], ["Si", 0.4195, 0.0692, 0.8218], ["O", 0.7492, 0.9628, 0.9492], ["Be", 0.6024, 0.8012, 0.6249], ["O", 0.1665, 0.5374, 0.6346], ["Be", 0.7233, 0.6364, 0.7105], ["O", 0.2922, 0.6487, 0.5755], ["O", 0.0111, 0.0579, 0.8113], ["Si", 0.2297, 0.7736, 0.5516], ["O", 0.1507, 0.9716, 0.8717], ["Be", 0.357, 0.6374, 0.9172], ["O", 0.1023, 0.8027, 0.5753], ["O", 0.8317, 0.3093, 0.9145], ["O", 0.7594, 0.9183, 0.6896], ["O", 0.0249, 0.2472, 0.9623], ["O", 0.0442, 0.2086, 0.6769], ["O", 0.6433, 0.4234, 0.8774], ["Be", 0.7194, 0.6387, 0.9371], ["Si", 0.7003, 0.2342, 0.6506], ["Be", 0.5586, 0.7545, 0.7696], ["O", 0.9668, 0.8426, 0.6481], ["Be", 0.7749, 0.4986, 0.5722], ["O", 0.4013, 0.0966, 0.6198], ["O", 0.8488, 0.6619, 0.6876], ["O", 0.9553, 0.4389, 0.6807], ["O", 0.0353, 0.2992, 0.5276], ["Si", 0.9414, 0.3635, 0.9443], ["O", 0.3724, 0.1887, 0.8467], ["O", 0.8343, 0.72, 0.9212], ["O", 0.3825, 0.3771, 0.9779], ["Be", 0.9801, 0.7436, 0.917], ["Be", 0.8915, 0.3649, 0.6014], ["Be", 0.5625, 0.5406, 0.8799], ["Be", 0.3644, 0.6165, 0.7661], ["O", 0.1272, 0.1257, 0.4589], ["O", 0.0396, 0.3479, 0.6091], ["O", 0.0958, 0.6838, 0.7001], ["O", 0.4945, 0.1175, 0.7074], ["Be", 0.4525, 0.0151, 0.9439], ["Be", 0.1885, 0.7461, 0.7996], ["Be", 0.7384, 0.6029, 0.794], ["O", 0.0669, 0.5102, 0.4863], ["O", 0.365, 0.0604, 0.772], ["Be", 0.9713, 0.7327, 0.6809], ["O", 0.8824, 0.378, 0.9969], ["O", 0.4477, 0.7035, 0.741], ["O", 0.7704, 0.8024, 0.4937], ["O", 0.2189, 0.7424, 0.4989], ["Be", 0.4479, 0.9972, 0.7316], ["Be", 0.0808, 0.8732, 0.6178], ["O", 0.4849, 0.146, 0.9523], ["O", 0.638, 0.5023, 0.5623], ["O", 0.33, 0.8801, 0.5583], ["O", 0.4422, 0.4726, 0.497], ["Be", 0.0557, 0.4548, 0.6438], ["O", 0.24, 0.5477, 0.7489], ["O", 0.7628, 0.5026, 0.9485], ["Be", 0.7755, 0.7131, 0.8733], ["Be", 0.823, 0.1956, 0.8841], ["Be", 0.4158, 0.8318, 0.9308], ["Be", 0.8254, 0.8652, 0.6475], ["Be", 0.6043, 0.7923, 0.8669], ["O", 0.449, 0.7129, 0.9557], ["O", 0.3429, 0.9404, 0.9609], ["Be", 0.3561, 0.5379, 0.8357], ["O", 0.7761, 0.0122, 0.7738], ["O", 0.7265, 0.8697, 0.8743], ["O", 0.3419, 0.9075, 0.71], ["Be", 0.6678, 0.1478, 0.8423], ["O", 0.8922, 0.8593, 0.0002], ["O", 0.8551, 0.5106, 0.6119], ["O", 0.5249, 0.9237, 0.9158], ["O", 0.3286, 0.7781, 0.8933], ["Be", 0.6446, 0.9849, 0.7823], ["O", 0.3171, 0.7306, 0.6585], ["Be", 0.0291, 0.1585, 0.8454], ["Be", 0.9019, 0.3265, 0.5179], ["O", 0.3735, 0.9413, 0.8437], ["O", 0.1252, 0.0298, 0.9553], ["O", 0.1939, 0.9538, 0.6365], ["Be", 0.1265, 0.3981, 0.5095], ["Be", 0.4895, 0.1091, 0.6579], ["O", 0.6635, 0.5309, 0.6823], ["Be", 0.5912, 0.2132, 0.7277], ["O", 0.1817, 0.0794, 0.7311], ["O", 0.2256, 0.4202, 0.5529], ["O", 0.8778, 0.3736, 0.4654], ["Be", 0.8352, 0.9224, 0.5047], ["O", 0.4744, 0.5467, 0.6237], ["Si", 0.0479, 0.0103, 0.9101], ["Be", 0.4625, 0.8644, 0.5668], ["Be", 0.5502, 0.5934, 0.5827], ["Be", 0.112, 0.9662, 0.8193], ["O", 0.2984, 0.3028, 0.7534], ["O", 0.8407, 0.6532, 0.8315], ["O", 0.745, 0.2065, 0.4882], ["O", 0.6402, 0.6619, 0.8906], ["O", 0.026, 0.47, 0.9286], ["Be", 0.526, 0.1004, 0.5906], ["O", 0.6767, 0.1182, 0.8932], ["O", 0.1757, 0.1748, 0.5961], ["O", 0.0499, 0.6689, 0.8793], ["Be", 0.8181, 0.9964, 0.7236], ["O", 0.5719, 0.0687, 0.8168], ["Si", 0.5505, 0.4603, 0.6587], ["O", 0.7094, 0.2323, 0.7028], ["Be", 0.0596, 0.1043, 0.7093], ["O", 0.2474, 0.5636, 0.9473], ["O", 0.4545, 0.3907, 0.6888], ["O", 0.514, 0.7374, 0.5889], ["O", 0.6094, 0.3113, 0.951], ["O", 0.1814, 0.8835, 0.7875], ["Be", 0.2443, 0.9591, 0.7481], ["O", 0.9607, 0.1201, 0.8896], ["O", 0.6216, 0.3507, 0.6268], ["Si", 0.657, 0.117, 0.5171], ["Be", 0.7049, 0.3906, 0.922], ["Be", 0.7165, 0.3799, 0.8365], ["O", 0.0496, 0.7014, 0.9607], ["O", 0.2518, 0.4264, 0.8298], ["Be", 0.2868, 0.4324, 0.776], ["Be", 0.2678, 0.2799, 0.8406], ["O", 0.6544, 0.6415, 0.9886], ["O", 0.6884, 0.6858, 0.7571], ["O", 0.1274, 0.2543, 0.845], ["Be", 0.8203, 0.8682, 0.9168], ["O", 0.9463, 0.0452, 0.7278], ["Be", 0.1252, 0.2921, 0.5686], ["Be", 0.9137, 0.0474, 0.7765], ["O", 0.8398, 0.2602, 0.6354], ["Be", 0.2763, 0.8767, 0.6653], ["Be", 0.5595, 0.4309, 0.7813], ["O", 0.2496, 0.3247, 0.4834], ["Be", 0.5961, 0.1927, 0.9252], ["O", 0.3856, 0.8845, 0.4623]]}, "structure_after_r2scan": {"lattice_angstrom": [[10.88, 0.0, 0.0], [0.0, 10.88, 0.0], [0.0, 0.0, 30.515]], "sites_fractional": [["Si", 0.0195, 0.0264, 0.4442], ["Si", 0.218, 0.2358, 0.4401], ["Si", 0.9849, 0.4788, 0.4428], ["Si", 0.2726, 0.7861, 0.4498], ["Si", 0.4826, 0.9874, 0.4429], ["Si", 0.7753, 0.2743, 0.4399], ["Si", 0.5106, 0.5261, 0.4522], ["Si", 0.7191, 0.7332, 0.4496], ["Si", 0.115, 0.373, 0.3949], ["Si", 0.373, 0.1307, 0.4014], ["Si", 0.1264, 0.8793, 0.4029], ["Si", 0.3706, 0.6304, 0.4059], ["Si", 0.6196, 0.3846, 0.4047], ["Si", 0.8784, 0.1277, 0.3981], ["Si", 0.6217, 0.8724, 0.4009], ["Si", 0.8692, 0.6289, 0.4056], ["Si", 0.9968, 0.2476, 0.352], ["Si", 0.2505, 0.0012, 0.3565], ["Si", 0.9999, 0.7499, 0.359], ["Si", 0.2515, 0.5034, 0.3576], ["Si", 0.5022, 0.2534, 0.3578], ["Si", 0.7484, 0.9985, 0.3569], ["Si", 0.4959, 0.7476, 0.3569], ["Si", 0.7502, 0.5023, 0.3579], ["Si", 0.125, 0.125, 0.312], ["Si", 0.375, 0.375, 0.312], ["Si", 0.125, 0.625, 0.312], ["Si", 0.375, 0.875, 0.312], ["Si", 0.625, 0.125, 0.312], ["Si", 0.875, 0.375, 0.312], ["Si", 0.625, 0.625, 0.312], ["Si", 0.875, 0.875, 0.312], ["Si", 0.0, 0.0, 0.2674], ["Si", 0.25, 0.25, 0.2674], ["Si", 0.0, 0.5, 0.2674], ["Si", 0.25, 0.75, 0.2674], ["Si", 0.5, 0.0, 0.2674], ["Si", 0.75, 0.25, 0.2674], ["Si", 0.5, 0.5, 0.2674], ["Si", 0.75, 0.75, 0.2674], ["Si", 0.125, 0.375, 0.2228], ["Si", 0.375, 0.125, 0.2228], ["Si", 0.125, 0.875, 0.2228], ["Si", 0.375, 0.625, 0.2228], ["Si", 0.625, 0.375, 0.2228], ["Si", 0.875, 0.125, 0.2228], ["Si", 0.625, 0.875, 0.2228], ["Si", 0.875, 0.625, 0.2228], ["Si", 0.0, 0.25, 0.1783], ["Si", 0.25, 0.0, 0.1783], ["Si", 0.0, 0.75, 0.1783], ["Si", 0.25, 0.5, 0.1783], ["Si", 0.5, 0.25, 0.1783], ["Si", 0.75, 0.0, 0.1783], ["Si", 0.5, 0.75, 0.1783], ["Si", 0.75, 0.5, 0.1783], ["Si", 0.125, 0.125, 0.1337], ["Si", 0.375, 0.375, 0.1337], ["Si", 0.125, 0.625, 0.1337], ["Si", 0.375, 0.875, 0.1337], ["Si", 0.625, 0.125, 0.1337], ["Si", 0.875, 0.375, 0.1337], ["Si", 0.625, 0.625, 0.1337], ["Si", 0.875, 0.875, 0.1337], ["Si", 0.0058, 0.9953, 0.0886], ["Si", 0.2531, 0.2495, 0.0887], ["Si", 0.0054, 0.4984, 0.0902], ["Si", 0.2581, 0.7438, 0.0888], ["Si", 0.4916, 0.0054, 0.0856], ["Si", 0.7497, 0.2469, 0.0883], ["Si", 0.507, 0.4908, 0.091], ["Si", 0.7467, 0.7512, 0.089], ["Si", 0.1392, 0.384, 0.0447], ["Si", 0.3667, 0.1349, 0.0374], ["Si", 0.1373, 0.8694, 0.0441], ["Si", 0.384, 0.6102, 0.0464], ["Si", 0.6235, 0.3697, 0.0429], ["Si", 0.8727, 0.1148, 0.0444], ["Si", 0.6152, 0.873, 0.0423], ["Si", 0.8771, 0.6206, 0.0481], ["Si", 0.9877, 0.2691, 0.0118], ["Si", 0.2319, 0.9996, 0.9919], ["Si", 0.9944, 0.7538, 0.0061], ["Si", 0.2889, 0.4795, 0.9947], ["Si", 0.4924, 0.2716, 0.9888], ["Si", 0.7772, 0.9564, 0.0009], ["Si", 0.5229, 0.7105, 0.0014], ["Si", 0.7518, 0.5046, 0.0026], ["O", 0.7513, 0.0144, 0.5357], ["Be", 0.384, 0.673, 0.6132], ["Be", 0.0997, 0.4005, 0.8368], ["Be", 0.6459, 0.3497, 0.5672], ["O", 0.2981, 0.6852, 0.8138], ["O", 0.7631, 0.2447, 0.8352], ["O", 0.531, 0.3067, 0.7585], ["Be", 0.2582, 0.066, 0.6106], ["O", 0.4156, 0.5562, 0.8801], ["O", 0.4226, 0.4995, 0.789], ["Be", 0.4154, 0.3327, 0.7292], ["Be", 0.935, 0.2979, 0.6726], ["O", 0.7255, 0.8481, 0.6089], ["Be", 0.2253, 0.5261, 0.5853], ["O", 0.5511, 0.0565, 0.4842], ["O", 0.5426, 0.8132, 0.6705], ["O", 0.5277, 0.7748, 0.8235], ["O", 0.9871, 0.4745, 0.8287], ["Be", 0.6563, 0.9726, 0.9057], ["O", 0.5502, 0.9687, 0.5701], ["Be", 0.0888, 0.2189, 0.6286], ["Be", 0.3892, 0.7798, 0.8376], ["O", 0.9583, 0.8929, 0.9128], ["O", 0.678, 0.4737, 0.7973], ["O", 0.5606, 0.9139, 0.748], ["O", 0.617, 0.6286, 0.4653], ["Be", 0.867, 0.5349, 0.6603], ["O", 0.5925, 0.2087, 0.5532], ["Be", 0.1055, 0.5777, 0.9414], ["O", 0.0547, 0.6716, 0.7852], ["Be", 0.6872, 0.9368, 0.5725], ["O", 0.8098, 0.3602, 0.5545], ["Be", 0.3284, 0.4086, 0.5116], ["Be", 0.6261, 0.8793, 0.703], ["O", 0.6184, 0.1203, 0.6324], ["Be", 0.2685, 0.1677, 0.7486], ["Si", 0.9772, 0.6211, 0.829], ["Be", 0.418, 0.773, 0.6971], ["Be", 0.2672, 0.9026, 0.8759], ["Be", 0.1124, 0.617, 0.7404], ["O", 0.9502, 0.9755, 0.4863], ["Be", 0.1964, 0.6418, 0.6646], ["Si", 0.4112, 0.0718, 0.8213], ["O", 0.7434, 0.9615, 0.9484], ["Be", 0.5973, 0.801, 0.6244], ["O", 0.1714, 0.5331, 0.633], ["Be", 0.7138, 0.6337, 0.7081], ["O", 0.2885, 0.65, 0.573], ["O", 0.0058, 0.0627, 0.8105], ["Si", 0.2252, 0.7754, 0.5497], ["O", 0.1442, 0.9747, 0.8713], ["Be", 0.3539, 0.6359, 0.9177], ["O", 0.0982, 0.8025, 0.5741], ["O", 0.8299, 0.3127, 0.9126], ["O", 0.7551, 0.9158, 0.6898], ["O", 0.0271, 0.2545, 0.9596], ["O", 0.0404, 0.2036, 0.6742], ["O", 0.6375, 0.4242, 0.8769], ["Be", 0.7171, 0.6386, 0.9356], ["Si", 0.6961, 0.2383, 0.6497], ["Be", 0.5493, 0.7553, 0.7692], ["O", 0.9605, 0.8438, 0.6468], ["Be", 0.7741, 0.4983, 0.571], ["O", 0.3986, 0.096, 0.6187], ["O", 0.8443, 0.6567, 0.6862], ["O", 0.9619, 0.4371, 0.6791], ["O", 0.0366, 0.2988, 0.5258], ["Si", 0.9394, 0.3685, 0.9423], ["O", 0.3618, 0.1929, 0.8447], ["O", 0.8313, 0.7189, 0.9186], ["O", 0.3841, 0.3747, 0.9764], ["Be", 0.9782, 0.7433, 0.9131], ["Be", 0.8907, 0.3653, 0.6], ["Be", 0.5572, 0.542, 0.8792], ["Be", 0.3544, 0.6186, 0.7655], ["O", 0.1272, 0.126, 0.4575], ["O", 0.0394, 0.3451, 0.6074], ["O", 0.0917, 0.6841, 0.6961], ["O", 0.4907, 0.1162, 0.7062], ["Be", 0.4507, 0.0139, 0.9422], ["Be", 0.1757, 0.7465, 0.7989], ["Be", 0.727, 0.6058, 0.7921], ["O", 0.0669, 0.5096, 0.4849], ["O", 0.359, 0.0616, 0.771], ["Be", 0.9654, 0.7335, 0.6794], ["O", 0.8839, 0.3819, 0.9948], ["O", 0.4379, 0.7058, 0.7406], ["O", 0.768, 0.8054, 0.492], ["O", 0.2145, 0.7466, 0.4971], ["Be", 0.4418, 0.9978, 0.7309], ["Be", 0.0759, 0.8728, 0.6166], ["O", 0.4835, 0.1442, 0.9508], ["O", 0.6371, 0.5029, 0.5609], ["O", 0.3257, 0.8815, 0.5576], ["O", 0.4432, 0.4739, 0.4959], ["Be", 0.0637, 0.4481, 0.6426], ["O", 0.233, 0.5486, 0.7464], ["O", 0.7608, 0.5031, 0.9474], ["Be", 0.7682, 0.7169, 0.8712], ["Be", 0.8179, 0.1976, 0.8832], ["Be", 0.41, 0.8311, 0.9298], ["Be", 0.8195, 0.8675, 0.6468], ["Be", 0.5943, 0.7966, 0.8678], ["O", 0.4446, 0.7128, 0.9549], ["O", 0.3389, 0.9407, 0.9586], ["Be", 0.3473, 0.5387, 0.835], ["O", 0.77, 0.0101, 0.7741], ["O", 0.722, 0.8706, 0.8731], ["O", 0.3348, 0.908, 0.7092], ["Be", 0.662, 0.1493, 0.8416], ["O", 0.8903, 0.8591, 0.9975], ["O", 0.8545, 0.5103, 0.6108], ["O", 0.521, 0.9204, 0.9131], ["O", 0.3232, 0.778, 0.8919], ["Be", 0.6373, 0.9845, 0.7826], ["O", 0.3141, 0.7312, 0.6566], ["Be", 0.0221, 0.1611, 0.8455], ["Be", 0.9037, 0.3281, 0.5165], ["O", 0.3649, 0.9446, 0.8432], ["O", 0.1221, 0.0331, 0.9551], ["O", 0.1892, 0.9529, 0.6352], ["Be", 0.1279, 0.3971, 0.5073], ["Be", 0.4869, 0.1097, 0.6567], ["O", 0.6396, 0.5384, 0.6811], ["Be", 0.5846, 0.215, 0.7265], ["O", 0.1751, 0.0798, 0.7306], ["O", 0.2271, 0.4184, 0.5514], ["O", 0.8777, 0.3734, 0.464], ["Be", 0.8332, 0.9245, 0.5036], ["O", 0.4628, 0.5417, 0.6191], ["Si", 0.0427, 0.0122, 0.9105], ["Be", 0.4584, 0.8649, 0.5657], ["Be", 0.5441, 0.5916, 0.5799], ["Be", 0.1045, 0.9683, 0.8194], ["O", 0.2893, 0.3042, 0.7512], ["O", 0.8273, 0.6581, 0.8276], ["O", 0.74, 0.2068, 0.4863], ["O", 0.6343, 0.6632, 0.8898], ["O", 0.0225, 0.4767, 0.9253], ["Be", 0.5231, 0.1009, 0.5894], ["O", 0.6734, 0.1188, 0.8922], ["O", 0.1735, 0.1713, 0.5935], ["O", 0.038, 0.693, 0.8699], ["Be", 0.8129, 0.9934, 0.7243], ["O", 0.5641, 0.0715, 0.8162], ["Si", 0.5374, 0.4598, 0.6561], ["O", 0.7026, 0.238, 0.7017], ["Be", 0.0536, 0.103, 0.7083], ["O", 0.2475, 0.56, 0.9501], ["O", 0.4406, 0.3848, 0.6843], ["O", 0.5101, 0.7372, 0.588], ["O", 0.6115, 0.3087, 0.9512], ["O", 0.1723, 0.885, 0.787], ["Be", 0.2371, 0.9594, 0.7479], ["O", 0.9544, 0.1205, 0.8892], ["O", 0.6172, 0.3531, 0.6254], ["Si", 0.6537, 0.1179, 0.5155], ["Be", 0.7013, 0.3907, 0.9214], ["Be", 0.7096, 0.3823, 0.8355], ["O", 0.0471, 0.7013, 0.9585], ["O", 0.2419, 0.4296, 0.8285], ["Be", 0.2784, 0.4337, 0.7744], ["Be", 0.2565, 0.2844, 0.8411], ["O", 0.6526, 0.6426, 0.9865], ["O", 0.6782, 0.6872, 0.7545], ["O", 0.116, 0.2611, 0.8454], ["Be", 0.8172, 0.8671, 0.9166], ["O", 0.9384, 0.0491, 0.7276], ["Be", 0.1258, 0.2911, 0.5665], ["Be", 0.9067, 0.0512, 0.7765], ["O", 0.8362, 0.2634, 0.6345], ["Be", 0.271, 0.8769, 0.6644], ["Be", 0.5492, 0.4328, 0.7801], ["O", 0.2507, 0.3248, 0.4817], ["Be", 0.5949, 0.192, 0.9253], ["O", 0.3836, 0.8855, 0.4612]]}, "definitions": "The barrier for holes is the channel's valence edge less the insulator's, and that for electrons is the insulator's conduction edge less the channel's. By our own rule, the glass's valence edge passes over one filled level for every 20 anions, which in oxides usually puts it 0.2 to 0.7 eV under the highest, and with nitrogen can put it further. Its conduction edge passes over up to as many empty levels that are spread over fewer than ten atoms.", "run_times": ["r²SCAN and HSE06 on the channel's crystal in our DFT code (8 atoms): 26 s on 16 vCPUs (Intel Xeon).", "melt, quench and vibrations of the glass with PET-MAD, 6 runs (145 atoms): 2,583 to 5,007 s each on 4 vCPUs (AMD EPYC).", "r²SCAN relaxation of the glass in our DFT code, 6 runs (145 atoms): 66 to 202 s each on 16 vCPUs (AMD EPYC).", "levels of the glass in our DFT code, once with HSE06 and twice with dielectric-dependent PBE0, 6 runs (145 atoms): 202 to 421 s each on 16 vCPUs (AMD EPYC, Intel Xeon).", "melt and quench of the insulator on the channel with PET-MAD, 10 runs (264 atoms): 854 to 2,635 s each on 16 vCPUs (AMD EPYC, Intel Xeon).", "r²SCAN relaxation of the stack in our DFT code, 10 runs (264 atoms): 91 to 209 s each on 16 vCPUs (AMD EPYC, Intel Xeon)."]}